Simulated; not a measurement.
{"formula": "HoPtBi", "space_group": "F-43m", "property": "optical response and colour of a metal", "method": {"name": "r²SCAN", "program": "our DFT code", "known_error": "In our tests on 21 metals, its reflectance near 633 nm missed the measured one by 4 percentage points in the median, but by 19 to 28 in copper, TiN and AuAl₂, and in an earlier test by 38 in VN."}, "notes": ["The spectrum is that of independent particles, without local fields or spin–orbit coupling. The free electrons' damping isn't calculated, but taken as 0.1 eV. The transitions between bands are smeared by 0.1 eV, and their lifetimes, which would smooth peaks and dips, are left out.", "A reflectance is a flat surface's at normal incidence, and the colour is that of its mirror reflection in daylight. They and ε are means over polarisations. The film is free-standing and has that mean ε, and the sunlight is AM1.5G. The sphere is far smaller than the wavelength, and a value for a range is a mean over photon energy.", "The 4f electrons of Ho are held in the core, so every transition from or to them is missing.", "The remaining notes are on the crystal's structure and ground state.", "Ho is calculated as trivalent, with its 4f electrons held in the core, so their moment and levels are left out. Its PAW file is pslibrary's, regenerated with an added f projector that was set by agreement with VASP.", "The ground state's values with spin–orbit coupling are our DFT code's without it, plus the changes that VASP finds in r²SCAN, since our DFT code can't add it with our PAW files that hold 4f electrons in the core."], "caution": "Some of these results are doubtful; see the notes after them.", "structure": {"cell": {"a": 6.668}, "sites": [["Ho", "4a", 0, 0, 0], ["Pt", "4c", 0.25, 0.25, 0.25], ["Bi", "4b", 0.5, 0.5, 0.5]], "relaxed_in": "r²SCAN", "starting_structure": "a calculated one from the Materials Project"}, "values": {"unscreened_plasma_energy_of_free_electrons_eV": null, "lowest_plasmon_eV": null, "interband_onset_eV": null, "reflectance_percent": {"450 nm": 53, "550 nm": 49, "633 nm": 49, "650 nm": 49}, "permittivity_at_633_nm": {"ε1": 18, "ε2": 19}, "interband_ε2": {"0.5 eV": 13, "0.75 eV": 11, "1 eV": 10, "1.25 eV": 10, "1.5 eV": 11, "2 eV": 19, "3 eV": 15, "5 eV": 11}, "colour_CIELAB": {"L*": 75, "a*": 1, "b*": -4, "C*": 4}, "sunlight_absorbed_by_an_opaque_piece_percent": 54, "daylight_through_a_10_nm_film_percent": 21, "absorption_of_a_small_sphere_in_water_um2_per_um3": {"400 to 700 nm": 10, "700 to 1350 nm": 2.5}, "mean_interband_ε2_from_800_to_2500_nm": 11}, "ground_state": {"method": "r²SCAN", "program": "our DFT code", "energy_above_hull_meV_per_atom": 0, "magnetic_order_without_4f_moments": "none"}, "notes_on_the_results": {"notes": ["In this method it is a semimetal, whose few free carriers depend on how the Fermi level is smeared. Their plasma energy comes out about 0.4 eV, which is too rough to count as a value, and the plasmon gets none either.", "Up to 8 eV, the mean ε₂ of the transitions between bands has local peaks of 23 at 2.6 eV, 15 at 4.4 eV and 13 at 5.6 eV. It is already over 1 at 0.3 eV, the lowest energy that is looked at, so no onset is given.", "Between 0.5 and 5 eV, a small sphere of it in water absorbs with its most prominent peak at 3.28 eV, where its cross-section for each volume is 32 μm² per μm³ and ε is 0.64 + 9.1i. By 5 eV that cross-section has risen further, to 45. The sphere's plasmon needs ε₁ near −3.5 and a small ε₂.", "The remaining notes are on the crystal's structure and ground state.", "The ground state's bands, in r²SCAN, touch or overlap only slightly, and that functional can close a real gap."]}, "run_times": {"this_property": ["Our DFT code, r²SCAN single point with independent-particle optics (3 atoms, 9×9×9 k-mesh, 32 empty bands): 1.9 min on 4 vCPUs (AMD EPYC)."]}}